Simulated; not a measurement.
{"formula": "Ag2CuF4", "space_group": "Cmmm", "property": "magnetic ordering temperature, exchange couplings and magnons", "method": {"name": "r²SCAN+U (U = 3 eV on Cu) fit to collinear orders' energies, with a classical Monte Carlo", "program": "The DFT code and UppASD 6.0.2", "known_error": "Our tests had too few crystals with such spins to give its error."}, "notes": ["These values belong to the calculated collinear order, which may well not be the real one, and another order would have others.", "The couplings are from the energies of collinear orders, with the relaxed crystal held. 18 runs were made, in cells of up to 28 atoms. The k-meshes have 96 to 216 points.", "The Curie–Weiss temperature is much rougher than an ordering temperature, and can have the wrong sign where couplings compete.", "With the same couplings, quantum spins S would have mean-field and Curie–Weiss temperatures (S + 1)/S times as large as these classical ones.", "With a U the couplings and magnons may still be too strong. Classical spins order too low, which can hide that in the temperature.", "The remaining notes are on the crystal's structure and ground state.", "In our tests on five chlorides and bromides, the gap in r²SCAN with a U was up to 1.5 eV too narrow. We have tested no fluoride, whose gap may be several eV too narrow.", "r²SCAN+U can choose the wrong magnetic order, or give one to a crystal that really has none.", "Where Cu is beyond divalent, the gap and the moments can be false: r²SCAN with a U gave both to LaCuO₃, whose films are paramagnetic metals (Wang et al., arXiv:2504.07369, 2025)."], "caution": "Some of these results are doubtful; see the notes after them.", "values": {"curie_temperature_K": null}, "structure": {"cell": {"a": 6.473, "b": 9.504, "c": 3.007}, "sites": [["Ag", "4i", 0, 0.1578, 0], ["Cu", "2c", 0.5, 0, 0.5], ["F", "4f", 0.25, 0.25, 0.5], ["F", "4g", 0.313, 0, 0]], "relaxed_in": "r²SCAN+U (U = 3 eV on Cu)", "starting_structure": "a calculated one from the Alexandria database"}, "ground_state": {"method": "r²SCAN+U", "program": "dft", "energy_above_hull_meV_per_atom": 119, "magnetic_order": "ferromagnetic", "kind_of_order_is_decided_in_this_method": false}, "notes_on_the_results": {"notes": ["Without a U, this fit gave KCuF₃ five times its measured temperature, so with spins on Cu none of the figures below is given as a value.", "They are fitted to E = −Σ J e·e over pairs of unit vectors, so a positive J favours parallel spins. There are 6 couplings, out to 7.1 Å, which take in those of longer bonds. Of the couplings, 3 are too small to tell from none, and taken as none. The fit misses the energies by 0.02 meV per spin, where those energies span 1.1 meV per spin. The spins are Cu 1.0 μB, by the orders' net moments. In this method it is a metal, whose couplings can reach much further than these cells show, so the fit is rougher than an insulator's. One of the orders lies 1.0 meV per spin below the calculated order.", "The chief couplings in meV, each with the first atom's number of such neighbours: Cu–Cu −0.21 (2 at 3.01 Å), −0.20 (2 at 6.01 Å), −0.22 (2 at 6.47 Å).", "All of one atom's couplings add up to: Cu −1.25 meV.", "Cooled in UppASD, the model ends in a spiral or canted state, 1.1 meV per spin below this order. In that state the Cu–Cu pairs at 6.01 Å that are parallel in this order have a mean cosine of −0.85, and the Cu–Cu pairs at 6.47 Å that are parallel in this order have a mean cosine of −1.00.", "In a classical Monte Carlo (UppASD) the cooled state orders at 1.5 K, against 3.4 K in mean field. That state isn't the collinear order that was calculated. In one direction its order has next to no stiffness, since its layers or chains are hardly coupled or since couplings cancel, and a lone layer or chain of such spins never quite orders. So the Monte Carlo's figure is only an estimate: the temperature at which the order spreads across the finite sample that was simulated, or across one of its layers. Whether and where the real crystal orders would depend on its anisotropy and on quantum fluctuations, which are left out. The Curie–Weiss temperature is −4.8 K.", "The remaining notes are on the crystal's structure and ground state.", "The crystal lies 119 meV per atom above another structure of this formula, one from our own calculations in space group P2_1/c.", "The magnetic order is undecided, since the lowest states are too close to rank with confidence."]}, "run_times": {"this_property": ["r²SCAN+U single point, 4 runs (14 atoms, 192 k-points, spin-polarised): 41 to 50 s each on 4 vCPUs (Intel Xeon), summing to 2.9 min.", "r²SCAN+U single point, 14 runs (spin-polarised): from 15 s to 52 s (both of those: 14 atoms, 216 k-points) on 16 vCPUs, summing to 7.2 min.", "UppASD, classical Heisenberg Monte Carlo temperature scan with the model's ground state (1 spin and 3 couplings per cell, supercells of some thousands of spins): 46 s on 16 vCPUs (AMD EPYC).", "Together these used 2.3 vCPU-hours."]}}